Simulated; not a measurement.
{"formula": "C4H16N10O6S", "space_group": "P-1", "property": "band gap", "method": {"name": "HSE06, without phonons or spin–orbit coupling, but for the values that name the coupling", "program": "dft", "known_error": "In our tests on crystals of molecules or rare-gas atoms, HSE06's gap was 2 to 4.6 eV narrower than our G₀W₀'s and 3.8 narrower than one measured band gap, though 0.3 above one edge of absorption."}, "notes": ["Coordinates of k are in the reciprocal axes of the conventional cell."], "structure": {"cell": {"a": 6.034, "b": 6.184, "c": 17.756, "alpha": 100.99, "beta": 97.61, "gamma": 96.89}, "sites": [["C", "2i", 0.0062, 0.2932, 0.0806], ["C", "2i", 0.0091, 0.2141, 0.4332], ["C", "2i", 0.1978, 0.7499, 0.4736], ["C", "2i", 0.2064, 0.2578, 0.985], ["H", "2i", 0.0196, 0.1058, 0.7904], ["H", "2i", 0.0691, 0.8862, 0.6849], ["H", "2i", 0.0897, 0.3942, 0.1984], ["H", "2i", 0.0955, 0.3423, 0.6132], ["H", "2i", 0.0947, 0.8012, 0.0991], ["H", "2i", 0.1971, 0.6963, 0.8364], ["H", "2i", 0.2039, 0.2397, 0.7579], ["H", "2i", 0.2176, 0.2021, 0.3511], ["H", "2i", 0.3442, 0.7928, 0.5931], ["H", "2i", 0.3229, 0.7655, 0.2199], ["H", "2i", 0.363, 0.3131, 0.1045], ["H", "2i", 0.3363, 0.1969, 0.8857], ["H", "2i", 0.3439, 0.6833, 0.377], ["H", "2i", 0.3765, 0.9994, 0.1966], ["H", "2i", 0.5305, 0.747, 0.4649], ["H", "2i", 0.5357, 0.2515, 0.9728], ["O", "2i", 0.179, 0.1154, 0.7843], ["O", "2i", 0.2463, 0.4476, 0.7051], ["O", "2i", 0.2659, 0.8642, 0.1872], ["O", "2i", 0.3478, 0.5527, 0.2727], ["O", "2i", 0.4849, 0.7238, 0.8081], ["O", "2i", 0.4991, 0.2583, 0.3257], ["N", "2i", 0.0133, 0.7747, 0.0426], ["N", "2i", 0.0202, 0.284, 0.5562], ["N", "2i", 0.0346, 0.6819, 0.8465], ["N", "2i", 0.0546, 0.1825, 0.3609], ["N", "2i", 0.144, 0.7499, 0.9832], ["N", "2i", 0.1558, 0.2624, 0.498], ["N", "2i", 0.2096, 0.7987, 0.5518], ["N", "2i", 0.2232, 0.3036, 0.0634], ["N", "2i", 0.3724, 0.7473, 0.4355], ["N", "2i", 0.3764, 0.2517, 0.9448], ["S", "2i", 0.4697, 0.5893, 0.728]], "relaxed_in": "r²SCAN+rVV10", "starting_structure": "a measured one from the Crystallography Open Database"}, "values": {"band_gap_eV": 5.19, "gap_type": "indirect", "valence_top_at": "zone-boundary point k = (0.5, 0, 0)", "conduction_bottom_at": "Γ", "least_direct_gap_eV": 5.24, "least_direct_gap_at": "zone-boundary point k = (0.5, 0, 0)", "band_gap_with_spin_orbit_eV": 5.19}, "ground_state": {"method": "r²SCAN+rVV10", "program": "dft", "energy_above_hull_meV_per_atom": 86, "band_gap_eV": 4.22, "magnetic_order": "none"}, "notes_on_the_results": {"notes": ["Spin–orbit coupling doesn't change the gap in r²SCAN on this structure, and so is taken not to change HSE06's."]}, "run_times": {"this_property": ["HSE06 single point with band energies (74 atoms, 9 k-points, bands at 8 k-points): 32 s on 16 vCPUs (Intel Xeon).", "r²SCAN single point, 2 runs (74 atoms): 8 s (16 k-points) and 40 s (72 k-points) on 16 vCPUs (Intel Xeon).", "r²SCAN single point with band energies, 3 runs (74 atoms, 16 k-points): from 23 s (bands at 30 k-points) to 79 s (bands at 74 k-points) on 16 vCPUs (Intel Xeon), summing to 2.2 min.", "r²SCAN+SOC single point with band energies (74 atoms, 16 k-points, with a search for the band edges over many further k-points): 51 s on 16 vCPUs (Intel Xeon).", "Together these used 71 vCPU-minutes.", "Of these, the runs added for a study of the band edges with spin–orbit coupling (methods run: r²SCAN, r²SCAN+SOC) used 62 vCPU-minutes.", "A calculation may also rest on runs that weren't added for it."]}}